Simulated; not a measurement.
{"formula": "Cs6PbSe4", "space_group": "P6_3mc", "property": "orbital make-up of the electronic states", "method": {"name": "r²SCAN+rVV10, with Löwdin's projections of the states", "program": "our DFT code", "known_error": "In our tests on 61 crystals, our DFT code and VASP agreed within 0.05 eV on a centre and 1 point on a share nine times in ten, but another choice of orbitals often changes a share by 10 to 60% of itself, and typically moves a centre by 0.1 eV, or by 0.3 for an early metal's d and 0.7 for a metal's p."}, "notes": ["Our DFT code projects the states on free atoms' orbitals, made orthogonal by Löwdin's method, and our own script averages over energy, so counts and shares are approximate.", "A shell's centre is the mean energy of the middle 80% of its filled states, over all its element's atoms, and its marks are the means around their 10% and 90% points. Its count includes its share of the bonds, so a formally empty shell has one too.", "Energies are from the valence-band top, and states are counted down to −17 eV. A shell may have gaps between its marks, so its centre is a mean and needn't be a level. Weight in a distant band can pull a mark far out, and the centre too.", "The shares of the highest filled and the lowest empty state are means over any states that are degenerate with them. Those within 0.3 eV can differ, since a flatter band nearby can outweigh that state.", "The empty d shell of Cs isn't projected on, so the other atoms' shares take in part of that weight.", "These states are calculated without spin–orbit coupling, which would split Cs 5p, Pb 6p and Se 4p."], "caution": "Some of these results are doubtful; see the notes after them.", "structure": {"cell": {"a": 11.647, "c": 8.017}, "sites": [["Cs", "6c", 0.1497, 0.8503, 0], ["Cs", "6c", 0.477, 0.523, 0.2914], ["Pb", "2b", "1/3", "2/3", 0.656], ["Se", "2b", "1/3", "2/3", 0.0126], ["Se", "6c", 0.1895, 0.8105, 0.5635]], "relaxed_in": "r²SCAN+rVV10", "starting_structure": "a calculated one from the Alexandria database"}, "values": {"filled_shells": {"Cs 5p": {"electrons_per_atom": 6.0, "centre_eV": -9.1, "lower_mark_eV": -9.6, "upper_mark_eV": -8.8}, "Pb 6s": {"electrons_per_atom": 1.9, "centre_eV": -7.17, "lower_mark_eV": -10.0, "upper_mark_eV": -1.6}, "Pb 6p": {"electrons_per_atom": 1.8, "centre_eV": null, "lower_mark_eV": null, "upper_mark_eV": -2.0}, "Se 4p": {"electrons_per_atom": 5.2, "centre_eV": -1.35, "lower_mark_eV": -2.5, "upper_mark_eV": -0.6}}, "shares_within_0.3_eV_of_the_valence_band_top_percent": {"Se 4p": 77, "Pb 6s": 13, "the rest": 10}, "shares_within_0.3_eV_of_the_conduction_band_bottom_percent": {"Pb 6p": 14, "Se 4p": 10, "Pb 6s": 1, "the rest": 76}, "shares_of_the_highest_filled_state_percent": {"Se 4p": 79, "Pb 6s": 13, "the rest": 8}, "shares_of_the_lowest_empty_state_percent": {"Pb 6p": 7, "Se 4p": 5, "the rest": 87}}, "ground_state": {"method": "r²SCAN+rVV10", "program": "our DFT code", "energy_above_hull_meV_per_atom": 0, "magnetic_order": "none"}, "notes_on_the_results": {"notes": ["Part of Pb 6p lies far down, among the s bands, which pull its lower mark down to −11.2 eV, and can pull its centre too, which comes out at −3.04 eV, so neither is given as a value.", "The highest energy at which Cs 5p holds most of the states is −8.63 eV, and the next band begins 1.05 eV above that.", "The rest of the states lies in shells that aren't named, such as most elements' outer s, or in no orbital, as between the atoms. At the conduction-band bottom it is so large that the named shells are a poor description. Most metals' empty p shells aren't projected on, so their neighbours' counts and shares take in part of that weight.", "The remaining notes are on the crystal's structure and ground state.", "The crystal's relaxation moved far from the starting structure.", "Spin–orbit coupling narrows the gap in r²SCAN+rVV10 little, if at all. In our tests on such compounds of Pb, Bi or Po, that gap was typically 20 to 30% narrower than HSE06's, which may itself be too wide."]}, "run_times": {"this_property": ["Our DFT code, r²SCAN+rVV10 single point with density of states (22 atoms, 3×3×3 k-mesh, 252-point k-mesh for the density of states): 2.2 min on 16 vCPUs (Intel Xeon)."]}}